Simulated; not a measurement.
{"formula": "CaAg4", "space_group": "I4/m", "property": "surface energy and work function", "of": {"face": "(1 0 1)", "terminations": ["half a plane of Ag, with Ca at 0.72 Å beneath it as cut", "half a plane of Ag, with Ag at 0.82 Å and Ag at 1.43 Å beneath it as cut"]}, "method": {"name": "r²SCAN on a slab", "program": "dft", "known_error": "In our r²SCAN tests, work functions were 0.2 eV too low on average and up to 0.7 (37 faces of 16 crystals), and five elements' mean surface energies within 21% of measurement; compounds' are untested."}, "notes": ["The surface stress is rough: in our test on one face of a metal, it went from 0.8 to 1.9 N/m with the mesh and the thickness.", "The cut leaves half of one plane on each side, and a face that ends in a whole plane can have very different values.", "The cut breaks 28.2 Ag–Ag (2.81 to 3.23 Å) and 20.7 Ca–Ag (3.06 to 3.07 Å) bonds per nm², for the two new faces together.", "The slab's two sides differ, so its energy and stress are their means, and any pair of numbers is in the order of the terminations.", "The slab is bare and stoichiometric. A learned potential (PET-OMat) chose its cut and starting positions, from which r²SCAN relaxed it, with its middle held. A reconstruction may have been missed, and no other thickness was tried."], "structure": {"cell": {"a": 6.652, "c": 4.436}, "sites": [["Ca", "2a", 0, 0, 0], ["Ag", "8h", 0.1949, 0.4179, 0]], "relaxed_in": "r²SCAN", "starting_structure": "a calculated one from the Alexandria database", "slab": {"atoms": 40, "thickness_A": 14.8, "surface_cell": {"a": 5.2, "b": 10.4, "gamma": 100.5}}}, "values": {"mean_surface_energy_J_per_m2": 0.92, "work_function_eV": [2.94, 4.07], "mean_tensile_surface_stress_averaged_over_directions_N_per_m": 0.8, "outer_atoms_move_out_from_slab_middle_A": [{"Ag": -0.29}, {"Ag": -0.13}]}, "ground_state": {"method": "r²SCAN", "program": "dft", "energy_above_hull_meV_per_atom": 45, "magnetic_order": "none"}, "notes_on_the_results": {"notes": ["Another cut of this face gives 0.9 J/m², as the mean of its two sides.", "Another cut of this face gives 0.95 J/m²."]}, "run_times": {"this_property": ["The learned potential PET-OMat, first guess at the structure, which DFT may not use (5 atoms): 10 s on 4 vCPUs (Intel Xeon).", "The learned potential PET-OMat, screening and relaxations of candidate slabs, 3 runs (at most 112 atoms): from 37 s (1 face) to 3.7 min (15 faces) on 16 vCPUs (AMD EPYC), summing to 5.3 min.", "r²SCAN relaxation in a fixed cell, 5 runs (cell with vacuum): from 14 s (15 atoms, 81 k-points, 4 steps) to 1.9 min (40 atoms, 28 k-points, 5 steps) on 16 vCPUs (AMD EPYC), summing to 4.6 min.", "r²SCAN single point, 6 runs: from 19 s (15 atoms, 169 k-points, cell with vacuum) to 2.1 min (40 atoms, 66 k-points, cell with vacuum) on 16 vCPUs, summing to 5.5 min.", "r²SCAN single point, 3 runs (5 atoms): from 2.3 min (2,079 k-points) to 3.2 min (2,366 k-points) on 4 vCPUs (Intel Xeon), summing to 8.0 min.", "Together these used 4.7 vCPU-hours.", "These runs were for 5 cuts of its faces together."]}}